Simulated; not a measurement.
{"material": "amorphous Hf₅₂Si₂₆La₂₂ oxide", "nominal_atomic_percent": {"Hf": 17.99, "La": 7.61, "O": 65.4, "Si": 9.0}, "how_its_cells_were_made": "The learned potential PET-MAD-S 1.6 cooled 6 melts of about 100 atoms (starting temperature 4300 to 4500 K) at 94 to 98 K/ps, with its pressure corrected to DFT's, to 45% of their starting temperature, and then to 300 K in a few ps. VASP, in r²SCAN+rVV10 without spin, then relaxed each glass's atoms and volume at 0 K. Springs kept the hot anions from pairing. So fast a quench leaves more disorder than a real glass has, and the composition may really crystallise or unmix.", "cell": "Number 6 of 6. One cell's values scatter about the glass's.", "atoms_in_the_cell": {"Hf": 18, "La": 8, "O": 66, "Si": 9}, "structure": {"method": "A learned potential's quench, last relaxed in r²SCAN+rVV10 by our DFT code.", "cubic_cell_side_angstrom": 10.945, "positions_angstrom": {"Hf": [[0.98, 7.36, 3.64], [9.42, 2.03, 10.88], [10.33, 9.94, 2.25], [1.73, 0.92, 0.28], [3.38, 3.7, 10.67], [10.3, 10.08, 9.34], [5.17, 5.93, 1.39], [4.71, 6.49, 8.95], [1.13, 0.96, 7.3], [8.09, 3.55, 2.42], [0.49, 4.39, 1.94], [2.78, 4.25, 7.29], [5.67, 0.19, 3.27], [7.44, 2.03, 5.26], [10.79, 1.7, 3.69], [6.13, 3.98, 7.19], [6.16, 10.88, 7.15], [10.41, 4.55, 5.4]], "La": [[4.61, 3.43, 3.76], [1.93, 7.71, 0.24], [4.95, 7.08, 5.53], [2.41, 10.34, 4.41], [4.84, 10.01, 10.71], [9.04, 6.8, 0.76], [1.26, 7.63, 7.28], [9.03, 9.44, 5.53]], "O": [[1.05, 4.89, 6.5], [6.45, 0.64, 9.96], [2.32, 10.08, 7.02], [8.18, 6.85, 8.79], [3.69, 5.97, 10.66], [6.43, 4.59, 2.4], [0.21, 5.55, 0.13], [6.02, 8.15, 9.49], [5.94, 6.06, 7.37], [4.43, 4.25, 8.69], [2.54, 2.29, 7.25], [0.15, 9.22, 4.05], [2.3, 7.74, 5.12], [9.5, 5.09, 2.37], [0.87, 0.93, 5.22], [6.24, 5.71, 10.57], [4.38, 6.68, 3.24], [8.96, 5.3, 6.59], [7.7, 1.83, 1.01], [2.55, 10.11, 0.36], [0.97, 0.5, 2.43], [10.55, 2.29, 7.12], [8.79, 8.64, 2.55], [1.62, 3.1, 0.81], [2.4, 8.56, 2.58], [7.46, 9.29, 7.62], [5.76, 3.14, 10.84], [6.56, 0.0, 5.11], [9.04, 1.15, 9.05], [10.41, 3.35, 9.81], [3.37, 1.73, 10.49], [8.25, 4.13, 0.31], [0.68, 3.59, 3.84], [4.18, 4.43, 5.86], [0.92, 0.63, 9.37], [0.03, 8.12, 1.55], [6.57, 3.87, 5.19], [7.25, 4.0, 8.85], [6.92, 7.1, 1.85], [10.6, 6.3, 4.61], [1.62, 5.94, 2.37], [4.42, 7.99, 1.14], [8.15, 2.99, 6.97], [3.99, 1.1, 3.86], [3.24, 6.37, 7.56], [6.69, 2.02, 3.36], [5.86, 1.88, 6.81], [4.53, 9.32, 3.67], [8.59, 9.04, 10.01], [3.99, 4.25, 1.58], [1.83, 4.42, 9.29], [10.08, 2.6, 1.79], [5.25, 0.94, 1.35], [6.52, 9.69, 2.13], [10.27, 0.14, 0.38], [9.36, 0.25, 3.59], [7.01, 8.13, 4.41], [0.51, 8.53, 9.5], [4.52, 10.84, 8.41], [10.57, 10.3, 7.4], [9.12, 2.97, 4.33], [9.85, 7.71, 6.99], [4.77, 9.26, 6.57], [8.38, 0.63, 6.61], [10.57, 5.81, 8.62], [3.46, 8.48, 8.89]], "Si": [[7.54, 8.36, 8.96], [0.27, 4.72, 9.66], [9.31, 6.37, 7.7], [6.9, 4.25, 10.35], [9.07, 1.81, 7.56], [3.96, 8.17, 2.69], [6.26, 1.6, 0.27], [7.21, 8.38, 2.82], [3.7, 9.63, 7.75]]}}, "density": {"method": "The volume that VASP's r²SCAN+rVV10 gave after the learned potential's quench.", "known_error": "It was 4% from the measured density (root mean square) in 45 oxide glasses and dense films.", "g_per_cm3": 7.13}, "thermal_conductivity": {"method": "Calculated by the harmonic theory of Allen and Feldman, in r²SCAN+rVV10 without spin, by our plane-wave PAW DFT code. That relaxed the cell's atoms again at its volume, to 0.003 eV/Å, and found its force constants by perturbation theory, at 500 eV and Γ. They were interpolated to 4×4×4 wavevectors, with the long-ranged forces of the Born charges. A mode's diffusivity sums its couplings to the others by the heat flux, and we gave that sum's delta function a Gaussian's standard deviation of 1.1 meV, which is four spacings of the lower half of the modes. The modes have Bose–Einstein statistics, and the structure is frozen at every temperature. Anharmonicity, the long free paths of sound waves, any electrons' heat and a film's interfaces are left out.", "known_error": "It usually reads low, and it failed its check on films. For about 55 bulk oxide glasses at room temperature, it gave a median 0.8 of the measured value, and 0.65 to 1.1 for eight in ten. About a quarter of those were measured as diffusivities, which we multiplied by our own heat capacities. For 19 oxide and nitride films the median was 0.8 too, but that range was 0.5 to 1.6, and it predicted the changes between one laboratory's films no better than assuming none. In–Zn and In–Ga–Zn oxides read 0.45 to 0.75, and no oxide of Hf or Zr could be checked. Other temperatures are nearly unchecked, and the cold values can be much lower still, as Si₃N₄'s was at 100 K.", "cautions": ["Some of these results are doubtful; see the notes after them."], "at_300_k_w_per_m_k": 0.714, "along_x_y_and_z_at_300_k_w_per_m_k": [0.669, 0.737, 0.735], "by_temperature_w_per_m_k": {"100 K": 0.367, "150 K": 0.497, "200 K": 0.594, "250 K": 0.664, "300 K": 0.714, "400 K": 0.777, "500 K": 0.813, "600 K": 0.836}, "notes_on_the_results": {"cautions": ["In this cell, some interpolated modes away from Γ are imaginary, and are left out."]}}, "dielectric_response": {"method": "Perturbation theory in r²SCAN+rVV10 by our DFT code, on a shifted 2×2×2 mesh, with the ions' part from the harmonic modes at Γ. One soft mode can dominate that part in a cell.", "known_error": "These weren't themselves checked against measurements. In 356 oxide cells both constants were a median 2% above those of a method in VASP, whose static constant erred by about 25% against measured oxides. That one was 1.6 to 1.8 times too high for five of nine films with much La or Zr, and only 0.4 to 0.6 of the four highest measured constants, those of Nb₂O₅, SrTa₂O₆, LaLuO₃ and a bismuth borate.", "electronic_dielectric_constant": 3.86, "static_dielectric_constant": 17.5, "mean_born_charges_e": {"Hf": 4.84, "La": 4.21, "O": -2.29, "Si": 3.38}}, "run_times": ["r²SCAN+rVV10 relaxation, perturbation theory with a field and Allen–Feldman sums in our DFT code (101 atoms): 781 s on 16 vCPUs (AMD EPYC)."]}